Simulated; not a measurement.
{"formula": "C6H8MnO4", "space_group": "C2/c", "property": "magnetic ground state among collinear orders", "method": {"name": "r²SCAN+rVV10", "program": "dft", "known_error": "On insulators without a U in our tests, it told rightly whether a magnet has a net moment or is an antiferromagnet in 124 of 135, missed measured ordered moments by 0.4 μB on average, and gave an order to 9 of 22 that really have none. Its competing phases and elements may have used one too. Put on one zero, their energies agreed within 0.13 meV per atom in nine of ten, but about one magnetic run in fifty ended in another state."}, "notes": ["The moments are spins alone, and a site's is that within a sphere whose radius is about 0.4 of its atom's shortest bond.", "Without a U, the gap in r²SCAN+rVV10 of a compound with moments on an open d shell can be several times too narrow."], "caution": "Some of these results are doubtful; see the notes after them.", "structure": {"cell": {"a": 13.629, "b": 11.492, "c": 4.813, "beta": 108.81}, "sites": [["Mn", "4e", 0, 0.0762, 0.25], ["H", "8f", 0.0836, 0.3465, 0.1452], ["H", "8f", 0.1204, 0.3968, 0.8443], ["H", "8f", 0.2029, 0.4196, 0.2097], ["H", "8f", 0.2296, 0.2041, 0.2738], ["C", "8f", 0.1271, 0.1589, 0.8539], ["C", "8f", 0.149, 0.3585, 0.0635], ["C", "8f", 0.2032, 0.2425, 0.0546], ["O", "8f", 0.0987, 0.0708, 0.9711], ["O", "8f", 0.0957, 0.1801, 0.5837]], "relaxed_in": "r²SCAN+rVV10", "starting_structure": "a measured one from the Crystallography Open Database"}, "values": {"magnetic_order": "antiferromagnetic", "kind_of_order_is_decided_in_this_method": true, "net_moment_μB_per_formula_unit": 0.0, "site_moments_μB": {"Mn": [4.11, -4.11]}, "list_of_orders": [{"order": "the ground state's order (spins opposed in all of the Mn–Mn pairs at 3.05 Å and all at 7.53 Å)", "energy_meV_per_magnetic_atom": -35}, {"order": "spins opposed in all of the Mn–Mn pairs at 3.05 Å and half at 7.53 Å", "energy_meV_per_magnetic_atom": -35}, {"order": "spins opposed in all of the Mn–Mn pairs at 3.05 Å and none at 7.53 Å", "energy_meV_per_magnetic_atom": -35}, {"order": "spins opposed in half of the Mn–Mn pairs at 3.05 Å and none at 7.53 Å", "energy_meV_per_magnetic_atom": -24}, {"order": "parallel spins", "energy_meV_per_magnetic_atom": 0}]}, "ground_state": {"method": "r²SCAN+rVV10", "program": "dft", "energy_above_hull_meV_per_atom": 103}, "notes_on_the_results": {"notes": ["By their coarse meshes of k-points, the list's energies can be several meV off.", "Spins are opposed in all of the Mn–Mn pairs at 2.98 Å. The spins form alternating (001) layers, 2.3 Å apart.", "This is the lowest state found from nine collinear starts. The list's distances and energies, per Mn, are from rougher runs with fewer k-points, on the structure relaxed from parallel spins. With the two compared states relaxed and with the full k-points, this state lies 42 meV per Mn below parallel spins. The list leaves out further states, from −24 up."]}}